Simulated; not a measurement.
{"formula": "HgSb4S8", "space_group": "C2/c", "property": "the gap and the moments in a hybrid functional", "method": {"name": "a hybrid functional, starting from the crystal as relaxed in r²SCAN+rVV10", "program": "dft", "settings": {"hybrid": "PBE0"}, "run_in": "PBE0", "as_run": ["The DFT code calculated the crystal as relaxed in r²SCAN+rVV10, with no atom moved, in PBE0, which has 25% exact exchange at every range, with the rest of exchange and correlation from PBE."], "in_general": "Bands and any moments are made self-consistent in the hybrid from the ground state's magnetic order, with atoms held and without spin–orbit coupling. The less a crystal screens, the more exact exchange it needs. In our tests against 125 nonmagnetic solids' measured gaps, HSE06 was mostly nearer where PBE0 gave under 5 eV, which averaged 0.5 too wide. PBE0 was nearer above. Beyond 6.5 eV both fell short. The DFT code gives the levels and the moments, and our own scripts find the band edges among them."}, "notes": ["The DFT code calculated the crystal as relaxed in r²SCAN+rVV10, with no atom moved, in PBE0, which has 25% exact exchange at every range, with the rest of exchange and correlation from PBE."], "structure": {"cell": {"a": 21.714, "b": 3.926, "c": 30.305, "beta": 104.1}, "sites": [["Hg", "4a", 0, 0, 0], ["Hg", "4e", 0, 0.5022, 0.25], ["Sb", "8f", 0.0745, 0.0202, 0.8693], ["Sb", "8f", 0.0746, 0.4828, 0.1193], ["Sb", "8f", 0.2142, 0.4727, 0.0423], ["Sb", "8f", 0.2142, 0.0449, 0.7921], ["S", "8f", 0.0387, 0.0023, 0.672], ["S", "8f", 0.0387, 0.4982, 0.4221], ["S", "8f", 0.0924, -0.0022, 0.5596], ["S", "8f", 0.0923, 0.4999, 0.3096], ["S", "8f", 0.1822, 0.4846, 0.2286], ["S", "8f", 0.1823, 0.0059, 0.9787], ["S", "8f", 0.2225, 0.0103, 0.6486], ["S", "8f", 0.2224, 0.4933, 0.8986]], "relaxed_in": "r²SCAN+rVV10", "starting_structure": "a measured one from the Crystallography Open Database"}, "values": {"band_gap_by_PBE0_in_eV": 2.36}, "notes_on_the_results": {"notes": ["Band gap (PBE0): 2.36 eV, indirect, from a point near k = (0.13, 0.22, 0.03) to a point near k = (0.42, 0, −0.36). The least direct gap is 2.48 eV, at a point near k = (0.15, 0, −0.15). r²SCAN+rVV10's own gap is 1.30 eV, and its least direct gap is 1.41 eV. Here k is in the reciprocal axes of the conventional cell."]}, "run_times": {"this_calculation": ["PBE0 single point with band energies (52 atoms, 12 k-points, bands at 3 k-points): 1.8 min on 32 vCPUs (AMD EPYC)."]}}